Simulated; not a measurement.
{"formula": "MgFe4B4", "space_group": "P4_2/n", "property": "electric field gradients and quadrupole couplings", "method": {"name": "r²SCAN", "program": "dft", "known_error": "In our tests on 74 crystals, none a known magnet or with a U, 83 quadrupole couplings lay typically 10% from the measured ones, but small ones can be far off, and in four salts with nearly degenerate d orbitals Fe's Mössbauer splittings were mostly 1.6 to 3 times too large."}, "notes": ["The gradients are for atoms at rest. Vzz is the tensor's principal value of largest size. A coupling is the size of eQVzz/h, for the isotope's tabulated quadrupole moment Q (Stone, IAEA, INDC(NDS)-0833, 2021).", "The gradients are those of the magnetic state, whose order, uneven filling of the orbitals or slight distortion can give a site a gradient or an asymmetry that the structure's symmetry forbids. Where it makes a site's atoms differ, the largest is given. An NQR line leaves out the hyperfine field of that order, which would split it.", "The remaining notes are on the crystal's structure and ground state.", "r²SCAN puts the magnetic metals Cr, Fe and Co too low in energy beside many of their compounds, so one that has been made can seem unstable, most of all where that element is among its competing phases.", "r²SCAN can give a metal moments that are too large, or that the real one lacks, and can choose the wrong order."], "caution": "Some of these results are doubtful; see the notes after them.", "values": {"sites": {"Mg": {"Vzz_1e21_V_per_m2": 2.61, "asymmetry": 0.0, "isotope": "25Mg", "quadrupole_coupling_size_MHz": 12.6, "highest_NQR_line_MHz": 3.77}, "Fe": {"Vzz_1e21_V_per_m2": 6.25, "asymmetry": 0.57}, "B": {"Vzz_1e21_V_per_m2": 1.55, "asymmetry": 0.1, "Vzz_axis": "at right angles to c", "isotope": "11B", "quadrupole_coupling_size_MHz": 1.52, "highest_NQR_line_MHz": 0.761}}}, "structure": {"origin_choice": 2, "cell": {"a": 6.798, "c": 3.898}, "sites": [["Mg", "2a", 0.25, 0.25, 0.25], ["Fe", "8g", 0.1193, 0.6246, 0.1293], ["B", "8g", 0.0669, 0.9278, 0.1363]], "relaxed_in": "r²SCAN", "starting_structure": "a calculated one from the Alexandria database"}, "ground_state": {"method": "r²SCAN", "program": "dft", "energy_above_hull_meV_per_atom": 82, "magnetic_order": "antiferromagnetic"}, "notes_on_the_results": {"notes": ["Among the atoms of B, Vzz lies along 4 different directions.", "By Löwdin's projections, B's p orbital along the axis of Vzz holds 0.88 electrons, and the two across it 1.00 each on average. These counts move charge from anions to cations, so they compare only between sites with like neighbours, and to about 0.03 electron. In our tests an imbalance of under 0.2 electron followed the gradient poorly.", "At Mg and Fe, a coarser mesh of k-points may change the gradient by up to a quarter, or by 0.04 × 10²¹ V/m² where it is small."]}, "run_times": {"this_property": ["r²SCAN single point with electric field gradients, 2 runs (36 atoms, spin-polarised): 36 s (7×7×7 k-mesh) and 54 s (180 k-points) on 16 vCPUs.", "r²SCAN single point (36 atoms, 256 k-points, spin-polarised): 61 s on 16 vCPUs (AMD EPYC).", "Together these used 40 vCPU-minutes."]}}